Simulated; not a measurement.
{"material": "amorphous Si₃₁Te₅₁S₁₈", "family": "selector and phase-change alloys", "design": {"base": "Te", "second": "S", "second_percent": 18, "third": "Si", "third_percent": 31, "fourth": null, "fourth_percent": 0}, "nominal_atomic_percent": {"S": 18.0, "Si": 31.0, "Te": 51.0}, "method": "One cell of this glass, which learned potentials quenched from the melt and DFT then relaxed. One cell's values scatter about the glass's. The melts were cooled under a load, which was chosen to bring six trial glasses near their measured densities. So fast a quench leaves more disorder than a real glass has, and the composition may really crystallise or unmix. VASP then calculated the cells in r²SCAN+rVV10 at one k-point, without spin. A cell counts as relaxed if no force is over 0.15 eV/Å. A learned potential proposes how the ions follow a strain or a field, and directions in which it slides are pinned. That can leave one cell's modulus a fifth too high. The moduli are Voigt's averages, an upper bound. Neighbours are counted within 0.4 Å of the sum of their covalent radii but not across four-membered rings, and their means are over the atoms. The mean bond length averages each kind of bond's median. The formation energy is from the elements' crystals and molecules, whose runs had their own cutoff and k-meshes, with no correction. The electrons' responses are plain r²SCAN's. The spectrum is of independent electrons on a finer mesh, with the empty bands raised by HSE06's shift. Tauc's line is fitted where α is 100,000 to 400,000 per cm. The index is at 1550 nm, from that spectrum alone. The index leaves out the defects' absorption, below the Tauc gap or under 0.25 eV in r²SCAN. A nearly gapless cell's index can be a fifth from the others'.", "check_against_measurements": {"summary": "Against measurements on chalcogenide films and glasses, this method's mean error, and its root-mean-square error in a change, were: density 3% low and 4% (32 cases, and 1 with no value); Young's modulus 14% low and 20% (32 cases); index 7% high and 11% (18 cases); dielectric constant κ 4% high and 24% (8 cases, and 2 with no value); Tauc gap 22% low and 29% (27 cases). Over amorphous materials of all sorts, they were 1% high and 2% for 50 bond lengths, and 1% high and 13% for 53 coordination numbers. Between like materials the Tauc gap did no better than predicting no change. There were too few cases to judge dielectric constant κ. No formation energy or thermal conductivity was compared.", "properties": {"density": {"bar": "met", "least_change_taken_as_resolved": "10%"}, "Young's modulus": {"bar": "missed, with an error in a change of 20%, against a bar of 13% and 44% for predicting no change", "least_change_taken_as_resolved": "22%"}, "refractive index": {"bar": "missed, with an error in a change of 11%, against a bar of 3.5% and 22% for predicting no change", "least_change_taken_as_resolved": "13%"}, "mean bond length": {"bar": "missed, with an error in a change of 2.7% among films, against a bar of 2% and 22% for predicting no change", "least_change_taken_as_resolved": "4%"}, "mean coordination number": {"bar": "missed, with an error in a change of 13% (15% among films), against a bar of 10% and 69% for predicting no change", "least_change_taken_as_resolved": "17%"}}, "failed": {"Tauc gap, between like materials": "an error in a change of 29%, against a bar of 9% and 24% for predicting no change"}}, "atoms_in_the_cell": {"S": 18, "Si": 31, "Te": 51}, "density_g_per_cm3": 3.963, "youngs_modulus_gpa": 18.151, "mean_coordination": 2.66, "mean_bond_length_angstrom": 2.448, "formation_energy_ev_per_atom": -0.153, "static_dielectric_constant": 9.66, "refractive_index": 2.691, "tauc_gap_ev": 1.232, "bulk_modulus_gpa": 14.079, "shear_modulus_gpa": 7.062, "electronic_dielectric_constant": 7.1, "hse06_gap_between_levels_at_gamma_ev": 1.044, "failures": [], "structure_from_the_learned_potential": {"cubic_cell_side_angstrom": 15.0, "positions_angstrom": {"S": [[11.765, 4.919, 4.317], [10.175, 4.098, 7.22], [6.622, 6.519, 10.756], [13.418, 5.809, 7.176], [6.068, 14.805, 9.663], [2.478, 7.004, 0.719], [1.68, 4.839, 8.127], [5.689, 10.835, 1.4], [0.415, 10.439, 11.871], [8.56, 4.775, 3.909], [5.611, 3.133, 11.106], [5.897, 13.915, 3.246], [8.815, 7.512, 8.58], [8.483, 12.727, 1.373], [9.048, 0.943, 2.895], [12.299, 10.695, 13.384], [3.246, 10.173, 14.154], [4.313, 5.174, 13.467]], "Si": [[10.092, 3.817, 5.095], [12.604, 0.394, 12.682], [4.389, 9.6, 9.203], [14.564, 9.402, 4.851], [2.549, 10.41, 12.165], [3.876, 13.185, 3.545], [10.297, 5.634, 2.899], [3.755, 11.1, 2.398], [9.767, 8.01, 13.605], [6.838, 12.136, 2.573], [4.462, 3.077, 12.916], [13.953, 2.972, 14.006], [8.412, 3.021, 7.871], [3.087, 0.993, 5.941], [13.609, 7.906, 7.536], [6.842, 6.614, 8.629], [11.743, 8.947, 14.546], [9.7, 13.89, 2.718], [2.451, 11.627, 0.499], [14.63, 5.041, 8.776], [3.653, 3.875, 3.278], [6.807, 1.357, 11.016], [6.979, 0.427, 13.167], [1.191, 2.768, 7.768], [2.115, 7.331, 2.838], [5.599, 12.976, 10.72], [14.354, 10.114, 13.719], [9.791, 1.476, 4.843], [9.586, 7.865, 2.457], [3.617, 5.182, 0.518], [8.563, 7.466, 10.721]], "Te": [[8.065, 8.302, 4.453], [5.531, 5.104, 2.117], [3.319, 13.458, 5.978], [11.935, 0.189, 5.434], [13.575, 4.216, 1.166], [2.267, 2.129, 12.078], [0.854, 4.299, 12.958], [12.051, 2.845, 12.37], [11.83, 13.69, 1.455], [14.052, 2.624, 9.065], [14.456, 0.524, 14.432], [2.198, 10.775, 8.569], [3.524, 9.122, 3.95], [8.109, 7.419, 0.45], [14.681, 12.737, 6.755], [3.171, 1.396, 8.439], [8.663, 9.639, 11.989], [11.265, 9.683, 1.951], [6.555, 12.925, 13.057], [6.406, 11.164, 9.163], [2.16, 14.584, 2.334], [13.106, 0.619, 2.941], [0.834, 1.98, 5.363], [3.901, 8.459, 11.382], [12.243, 11.863, 7.86], [8.111, 0.85, 6.608], [6.358, 4.447, 7.436], [14.654, 7.955, 2.815], [3.37, 13.899, 14.937], [9.128, 0.982, 14.262], [5.578, 1.776, 14.763], [5.054, 7.957, 7.408], [14.43, 6.467, 10.838], [11.731, 14.237, 9.109], [12.836, 8.55, 9.776], [14.77, 11.813, 4.17], [13.853, 14.15, 10.911], [1.044, 8.546, 6.792], [4.905, 2.115, 4.565], [2.272, 3.177, 1.231], [12.229, 9.065, 5.785], [2.29, 5.534, 4.604], [13.936, 7.691, 14.3], [14.94, 11.684, 0.607], [9.022, 2.32, 10.245], [9.983, 12.788, 4.979], [3.006, 12.69, 10.938], [10.506, 14.034, 12.882], [10.198, 6.091, 12.045], [7.571, 11.029, 4.776], [10.89, 4.832, 0.581]]}}, "structure_relaxed_by_dft": {"cubic_cell_side_angstrom": 14.938, "positions_angstrom": {"S": [[11.78, 4.777, 4.24], [10.095, 4.124, 7.112], [6.584, 6.613, 10.647], [13.198, 5.498, 7.26], [6.199, 14.902, 9.832], [2.339, 6.882, 0.689], [1.65, 4.716, 8.064], [5.612, 10.726, 1.293], [0.348, 10.696, 11.73], [8.582, 4.722, 3.747], [5.907, 3.293, 11.272], [5.793, 13.864, 3.04], [8.862, 7.459, 8.511], [8.478, 12.63, 1.337], [8.889, 0.885, 2.958], [12.189, 10.79, 13.298], [2.82, 10.032, 14.008], [4.379, 5.175, 13.514]], "Si": [[10.046, 3.768, 5.004], [12.607, 0.452, 12.447], [4.542, 9.741, 9.278], [14.278, 9.186, 4.76], [2.526, 10.575, 11.843], [3.805, 13.075, 3.466], [10.355, 5.609, 2.85], [3.677, 11.019, 2.29], [9.75, 8.013, 13.52], [6.738, 12.08, 2.433], [4.62, 3.105, 12.968], [14.044, 2.966, 13.858], [8.354, 3.077, 7.815], [3.147, 0.764, 5.967], [13.451, 7.618, 7.405], [6.841, 6.701, 8.531], [11.709, 9.001, 14.401], [9.621, 13.819, 2.71], [2.328, 11.559, 0.416], [14.562, 4.876, 8.773], [3.489, 3.765, 3.317], [7.007, 1.471, 11.141], [7.216, 0.552, 13.293], [1.242, 2.619, 7.78], [1.942, 7.244, 2.787], [5.76, 13.085, 10.938], [14.279, 10.263, 13.581], [9.712, 1.425, 4.868], [9.629, 7.84, 2.442], [3.54, 5.111, 0.56], [8.556, 7.47, 10.634]], "Te": [[7.997, 8.259, 4.366], [5.369, 5.101, 2.26], [3.452, 13.185, 5.961], [11.856, 0.161, 5.434], [13.688, 4.189, 1.108], [2.467, 2.123, 12.025], [1.005, 4.282, 12.809], [12.119, 2.939, 12.246], [11.836, 13.718, 1.54], [14.12, 2.441, 9.206], [14.493, 0.494, 14.141], [2.372, 10.869, 9.021], [3.356, 9.074, 3.872], [8.157, 7.321, 0.439], [14.386, 12.258, 6.962], [3.252, 1.273, 8.44], [8.656, 9.646, 11.903], [11.234, 9.691, 1.898], [7.035, 12.972, 13.092], [6.51, 11.374, 9.233], [2.012, 14.444, 2.43], [12.792, 0.965, 2.88], [0.871, 1.712, 5.419], [4.205, 8.681, 11.518], [11.853, 11.576, 7.869], [7.998, 0.863, 6.637], [6.319, 4.518, 7.367], [14.457, 7.914, 2.607], [3.166, 13.844, 14.687], [9.357, 1.132, 14.374], [5.641, 1.753, 14.834], [5.121, 8.151, 7.373], [14.405, 6.431, 10.747], [11.215, 14.018, 8.975], [12.771, 8.429, 9.643], [14.434, 11.671, 4.287], [13.513, 13.973, 10.586], [0.81, 8.332, 6.606], [4.846, 2.047, 4.555], [2.28, 2.996, 1.177], [11.953, 8.685, 5.687], [2.016, 5.402, 4.557], [13.874, 7.791, 14.003], [14.773, 11.664, 0.695], [9.144, 2.453, 10.148], [9.88, 12.631, 4.962], [3.278, 13.104, 11.724], [10.499, 14.134, 12.795], [10.176, 6.088, 11.961], [7.477, 10.973, 4.688], [11.034, 4.948, 0.501]]}}, "run_times": ["melt and quench on a learned NEP in LAMMPS, and an anneal on PET-MAD-S 1.6, 6 runs (100 atoms): 732 to 1,312 s each on 4 vCPUs (AMD EPYC, Intel Xeon).", "r²SCAN+rVV10 relaxation in VASP, 6 runs (100 atoms): 425 to 2,415 s each on 16 vCPUs (AMD EPYC, Intel Xeon).", "r²SCAN response to a field in VASP, 4 runs (100 atoms): 1,675 to 6,295 s each on 16 vCPUs (AMD EPYC, Intel Xeon).", "r²SCAN+rVV10 force constants in VASP, 3 runs (100 atoms): 537 to 1,111 s each on 16 vCPUs (AMD EPYC, Intel Xeon).", "r²SCAN+rVV10 elastic constants in VASP, 6 runs (100 atoms): 930 to 1,919 s each on 16 vCPUs (AMD EPYC, Intel Xeon).", "HSE06 levels in VASP, 4 runs (100 atoms): 191 to 255 s each on 16 vCPUs (AMD EPYC, Intel Xeon).", "r²SCAN optical spectrum in VASP, 4 runs (100 atoms): 567 to 924 s each on 16 vCPUs (AMD EPYC, Intel Xeon)."]}